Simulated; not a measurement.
{"material": "Fd-3m SrPd₂(111) on P6/mmm MgB₂(0001)", "family": "joints between two conductors", "design": {"substrate": "MgB2", "film": "SrPd2", "fit": 1}, "method": "One abrupt interface between two stoichiometric slabs in vacuum, at 0 K, with the film strained to the substrate. Indices are on the axes of each space group's standard setting. Each crystal was relaxed beforehand in r²SCAN+rVV10 in VASP. The learned potential PET-MAD ranked its faces and endings, and with D3 chose the arrangement, and but for magnetic metals and some other magnets set the film's thinning and inner displacements and each slab's far face, which DFT holds as they are. r²SCAN+rVV10 in our DFT code (PAW, 480 eV, dipole correction) relaxed up to 6 Å on each side of the interface, and the same atoms of each slab alone, for up to three pairs of endings. The values are those of the pair with the highest work of separation less the cost of its two cuts, which is the potential's less what the bare slabs gain in DFT.", "check_against_measurements": {"summary": "The works were compared with published values for 30 pairs. The 6 pairs of solid elements, whose values rest on estimated surface energies, were 0.27 J/m² off (root mean square), but the 24 of a metal on a carbide, nitride or boride, mostly measured as liquid drops and then raised by 28% (the median by which the solid metals' calculated surface energies exceed their liquids' measured surface tensions), were 1.3 J/m² too high on average, and their differences hardly beat predicting none (1.15 against 1.26 J/m²). The work functions of 41 faces, nearly all of elements, were 0.31 eV off, and 0.11 eV too low on average. Works between other compounds, and the distance, are unchecked. About a fifth of the library was added after this comparison: most of its magnets, ordered alloys and semimetals, every crystal of over 24 atoms, and those with Pr, Nd or a noble gas.", "properties": {"work of separation": {"bar": "missed, with an error in a change of 1.18 J/m², against a bar of 0.45 and 1.44 for predicting no change", "least_change_taken_as_resolved": "1.45 J/m²"}, "contact potential": {"bar": "missed, with an error in a change of 0.41 eV, against a bar of 0.30 and 0.82 for predicting no change", "least_change_taken_as_resolved": "0.45 eV"}}}, "warnings": ["Nothing tests how far the two crystals would react in time, or whether this interface could be grown. Other faces, endings or oxygen contents can give very different values."], "caution": "Some of these results are doubtful; see the notes after them.", "substrate": {"formula": "MgB2", "space_group": "P6/mmm", "lattice_lengths_A": [3.068, 3.068, 3.491], "face": "(0001)", "cells_in_the_ending": 1, "outer_planes_before_relaxing": "B₂, Mg at 1.7 Å", "on_the_relaxed_bare_face": "each element's outermost atom lies at a depth of 0.0 Å for B and 2.1 Å for Mg", "bare_work_function_eV": 5.68}, "film": {"formula": "SrPd2", "space_group": "Fd-3m", "lattice_lengths_A": [7.834, 7.834, 7.834], "face": "(111)", "cells_in_the_ending": 1, "outer_planes_before_relaxing": "Pd, Sr at 0.6 Å, Pd₃ at 2.3 Å", "on_the_relaxed_bare_face": "each element's outermost atom lies at a depth of 0.0 Å for Pd and 0.2 Å for Sr", "note": "The lattice lengths are the unstrained crystal's, and the bare levels the strained film's.", "bare_work_function_eV": 2.89}, "fit": "4 cells of SrPd₂(111) on 13 of MgB₂(0001), with [1-10] along [7-5-20], in 105.9 Å² and 228 atoms; the film is strained by −0.2% and −0.2% in the plane and +0.3% along its normal", "values": {"work_of_separation_J_per_m2": 2.59, "shortest_distance_across_A": 2.06, "contact_potential_eV": -2.78}, "standard_errors": {}, "definitions": {"work_of_separation_J_per_m2": "The energy to part the interface into two relaxed slabs, with the film still strained.", "shortest_distance_across_A": "The shortest distance between an atom of the substrate and one of the film.", "contact_potential_eV": "The film's work function less the substrate's, on the bare faces that join."}, "search": ["the learned potential PET-MAD, with D3's dispersion, relaxed 32 placings of 4 pairs of endings, and has a work of separation of 2.62 J/m² for this one", "MgB₂ ends, before relaxing and in one cell of its face, in B₂, Mg at 1.7 Å", "SrPd₂ ends, before relaxing and in one cell of its face, in Pd, Sr at 0.6 Å, Pd₃ at 2.3 Å"], "other_endings": ["in the same DFT with MgB₂ ending in Mg, B₂ at 1.7 Å, which ranks 0.82 J/m² behind: contact potential −1.48 eV and work of separation 1.79 J/m², with a bare work function of 4.37 eV for MgB₂ and Pd–Mg nearest across (its joined cell's furthest atom, of Pd, moved 0.37 Å)", "in the same DFT with SrPd₂ ending in Sr, Pd₃ at 1.7 Å, which ranks 1.09 J/m² behind: contact potential −3.58 eV and work of separation 1.50 J/m², with a bare work function of 2.10 eV for SrPd₂ and Sr–B nearest across (its joined cell's furthest atom, of Sr, moved 0.69 Å; less sure, for a rearranged bare slab)"], "bonding": "shortest distance across 2.06 Å (Pd–B, the film's atom first); contacts within 1.17 times their covalent radii and 0.7 Å of both atoms' shortest: Pd–B 17.9 per nm² at 2.06–2.57 Å, Sr–B 17.9 per nm² at 2.55–3.03 Å", "structure": {"cell_A": [[-3.068, 10.626, 0.0], [-7.669, -7.97, 0.0], [0.0, 0.0, 40.32]], "symbols": "Mg B B Mg B B Mg B B Mg B B Mg B B Mg B B Mg B B Mg B B Mg B B Mg B B Mg B B Mg B B Mg B B Mg B B Mg B B Mg B B Mg B B Mg B B Mg B B Mg B B Mg B B Mg B B Mg B B Mg B B Mg B B Mg B B Mg B B Mg B B Mg B B Mg B B Mg B B Mg B B Mg B B Mg B B Mg B B Mg B B Mg B B Mg B B Mg B B Mg B B Mg B B Mg B B Mg B B Mg B B Mg B B Mg B B Mg B B Mg B B Mg B B Mg B B Mg B B Mg B B Sr Pd Pd Pd Sr Pd Sr Pd Pd Pd Sr Pd Sr Pd Pd Pd Sr Pd Sr Pd Pd Pd Sr Pd Sr Pd Pd Pd Sr Pd Sr Pd Pd Pd Sr Pd Sr Pd Pd Pd Sr Pd Sr Pd Pd Pd Sr Pd Sr Pd Pd Pd Sr Pd Sr Pd Pd Pd Sr Pd Sr Pd Pd Pd Sr Pd Sr Pd Pd Pd Sr Pd", "substrate_atoms": 156, "positions_from_the_learned_potential_A": [[-6.13, -5.31, 6.89], [-6.14, -3.54, 8.54], [-4.6, -4.43, 8.54], [-6.14, -5.31, 10.28], [-6.14, -3.54, 11.97], [-4.6, -4.43, 11.97], [-6.14, -5.31, 13.71], [-6.13, -3.54, 15.41], [-4.6, -4.43, 15.4], [-6.16, -5.3, 17.13], [-6.12, -3.56, 18.87], [-4.59, -4.45, 18.79], [-7.67, -2.66, 6.89], [-7.67, -0.88, 8.54], [-6.13, -1.77, 8.54], [-7.67, -2.65, 10.28], [-7.67, -0.89, 11.97], [-6.14, -1.77, 11.97], [-7.67, -2.66, 13.71], [-7.67, -0.89, 15.41], [-6.13, -1.77, 15.42], [-7.64, -2.67, 17.12], [-7.7, -0.9, 18.8], [-6.12, -1.81, 18.81], [-9.2, 0.0, 6.89], [-9.2, 1.77, 8.54], [-7.67, 0.89, 8.54], [-9.2, 0.0, 10.28], [-9.2, 1.77, 11.97], [-7.67, 0.89, 11.97], [-9.2, 0.0, 13.71], [-9.2, 1.77, 15.41], [-7.66, 0.88, 15.42], [-9.2, 0.02, 17.12], [-9.2, 1.78, 18.87], [-7.69, 0.87, 18.86], [-4.6, -2.66, 6.89], [-4.6, -0.88, 8.54], [-3.07, -1.77, 8.54], [-4.6, -2.65, 10.28], [-4.6, -0.89, 11.97], [-3.07, -1.77, 11.97], [-4.6, -2.66, 13.71], [-4.6, -0.88, 15.43], [-3.06, -1.77, 15.43], [-4.57, -2.66, 17.15], [-4.59, -0.93, 18.89], [-3.05, -1.78, 18.91], [-6.13, 0.0, 6.89], [-6.14, 1.77, 8.54], [-4.6, 0.89, 8.54], [-6.14, 0.0, 10.28], [-6.14, 1.77, 11.97], [-4.6, 0.89, 11.97], [-6.14, -0.0, 13.71], [-6.13, 1.77, 15.41], [-4.6, 0.88, 15.42], [-6.12, -0.0, 17.16], [-6.17, 1.74, 18.86], [-4.61, 0.87, 18.91], [-7.67, 2.66, 6.89], [-7.67, 4.43, 8.54], [-6.13, 3.54, 8.54], [-7.67, 2.66, 10.28], [-7.67, 4.43, 11.97], [-6.14, 3.54, 11.97], [-7.67, 2.66, 13.71], [-7.67, 4.42, 15.42], [-6.13, 3.54, 15.4], [-7.67, 2.63, 17.13], [-7.67, 4.42, 18.65], [-6.16, 3.54, 18.79], [-3.07, 0.0, 6.89], [-3.07, 1.77, 8.54], [-1.53, 0.89, 8.54], [-3.07, 0.0, 10.28], [-3.07, 1.77, 11.97], [-1.53, 0.89, 11.97], [-3.07, -0.0, 13.71], [-3.06, 1.76, 15.43], [-1.54, 0.88, 15.43], [-3.07, -0.0, 17.2], [-3.1, 1.79, 18.89], [-1.54, 0.89, 18.91], [-4.6, 2.66, 6.89], [-4.6, 4.43, 8.54], [-3.07, 3.54, 8.54], [-4.6, 2.66, 10.28], [-4.6, 4.43, 11.97], [-3.07, 3.54, 11.97], [-4.6, 2.66, 13.71], [-4.6, 4.42, 15.41], [-3.06, 3.54, 15.42], [-4.61, 2.63, 17.15], [-4.61, 4.41, 18.87], [-3.1, 3.54, 18.81], [-6.13, 5.31, 6.89], [-6.14, 7.09, 8.54], [-4.6, 6.2, 8.54], [-6.14, 5.32, 10.28], [-6.14, 7.08, 11.97], [-4.6, 6.2, 11.97], [-6.14, 5.31, 13.71], [-6.13, 7.08, 15.41], [-4.6, 6.2, 15.42], [-6.11, 5.32, 17.13], [-6.09, 7.05, 18.87], [-4.57, 6.17, 18.86], [-7.67, -7.97, 6.89], [-7.67, -6.2, 8.54], [-9.2, 3.54, 8.54], [-7.67, -7.97, 10.28], [-7.67, -6.2, 11.97], [-9.2, 3.54, 11.97], [0.0, 0.0, 13.71], [-7.67, -6.2, 15.41], [-9.2, 3.54, 15.4], [-0.01, 0.02, 17.15], [-7.66, -6.16, 18.87], [-9.19, 3.56, 18.79], [-1.53, 2.66, 6.89], [-1.53, 4.43, 8.54], [-7.67, -4.43, 8.54], [-1.53, 2.66, 10.28], [-1.53, 4.43, 11.97], [-7.67, -4.43, 11.97], [-1.53, 2.66, 13.71], [-1.54, 4.42, 15.41], [-7.67, -4.43, 15.42], [-1.54, 2.65, 17.17], [-1.52, 4.46, 18.81], [-7.66, -4.4, 18.86], [-3.07, 5.31, 6.89], [-3.07, 7.09, 8.54], [-9.2, -1.77, 8.54], [-3.07, 5.32, 10.28], [-3.07, 7.08, 11.97], [-9.2, -1.77, 11.97], [-3.07, 5.31, 13.71], [-3.07, 7.09, 15.41], [-9.2, -1.77, 15.41], [-3.09, 5.3, 17.12], [-3.04, 7.05, 18.8], [-9.2, -1.78, 18.61], [-4.6, 7.97, 6.89], [-1.53, -0.88, 8.54], [-3.07, 8.86, 8.54], [-4.6, 7.97, 10.28], [-1.53, -0.89, 11.97], [-3.07, 8.86, 11.97], [-4.6, 7.97, 13.71], [-1.54, -0.89, 15.43], [-3.07, 8.85, 15.42], [-4.61, 7.98, 17.17], [-1.49, -0.86, 18.9], [-3.04, 8.88, 18.82], [-6.88, -3.98, 33.43], [-6.49, 3.31, 31.81], [-9.2, 3.98, 31.81], [-7.26, 5.99, 31.81], [-6.89, -3.99, 30.09], [-7.65, 4.43, 29.57], [-7.66, -7.09, 28.99], [-5.74, -5.1, 27.31], [-8.42, -4.43, 27.31], [-8.04, 2.87, 27.31], [-7.68, -7.12, 25.6], [-6.89, -4.0, 25.08], [-7.66, 4.42, 24.55], [-8.04, -2.87, 22.87], [-5.46, -3.53, 22.8], [-7.19, -5.67, 22.93], [-7.66, 4.43, 21.19], [-4.79, 2.6, 20.41], [-8.41, 1.33, 33.43], [-4.96, -2.0, 31.81], [-7.66, -1.33, 31.81], [-5.73, 0.68, 31.81], [-8.42, 1.33, 30.09], [-6.12, -0.89, 29.57], [-9.19, -1.77, 28.99], [-7.27, 0.22, 27.31], [-9.95, 0.88, 27.31], [-6.5, -2.44, 27.31], [-9.19, -1.78, 25.61], [-8.4, 1.33, 25.08], [-6.12, -0.89, 24.42], [-9.54, 2.34, 22.8], [-6.81, 1.91, 22.92], [-8.81, -0.23, 22.86], [-6.28, -0.28, 21.08], [-4.45, -2.8, 20.4], [-3.04, 0.01, 33.43], [-2.66, 7.3, 31.81], [-5.36, 7.97, 31.81], [-3.43, 9.98, 31.81], [-3.05, -0.0, 30.09], [-3.82, 8.41, 29.57], [-3.82, -3.1, 28.99], [-1.9, -1.11, 27.31], [-4.58, -0.45, 27.31], [-4.2, 6.86, 27.31], [-3.84, -3.07, 25.6], [-3.05, -0.0, 25.02], [-3.82, 8.41, 24.42], [-4.09, 1.22, 22.75], [-1.48, 0.28, 22.75], [-3.59, -1.51, 22.75], [-4.28, 7.96, 21.08], [-9.19, -1.78, 20.67], [-4.58, 5.32, 33.43], [-1.12, 1.99, 31.81], [-3.83, 2.65, 31.81], [-1.9, 4.66, 31.81], [-4.59, 5.31, 30.09], [-2.28, 3.1, 29.57], [-5.35, 2.21, 28.99], [-3.43, 4.2, 27.31], [-6.12, 4.87, 27.31], [-2.67, 1.55, 27.31], [-5.32, 2.21, 25.6], [-4.59, 5.32, 25.09], [-2.29, 3.1, 24.42], [-5.9, 6.41, 22.94], [-3.04, 5.75, 22.87], [-4.9, 3.84, 22.8], [-1.7, 2.92, 21.08], [-7.61, -7.78, 20.4]], "relaxed_positions_A": [[-6.13, -5.31, 6.89], [-6.14, -3.54, 8.54], [-4.6, -4.43, 8.54], [-6.14, -5.31, 10.28], [-6.14, -3.54, 11.97], [-4.6, -4.43, 11.97], [-6.14, -5.31, 13.71], [-6.14, -3.54, 15.46], [-4.6, -4.43, 15.46], [-6.14, -5.31, 17.22], [-6.12, -3.56, 18.98], [-4.59, -4.43, 18.92], [-7.67, -2.66, 6.89], [-7.67, -0.88, 8.54], [-6.13, -1.77, 8.54], [-7.67, -2.65, 10.28], [-7.67, -0.89, 11.97], [-6.14, -1.77, 11.97], [-7.67, -2.66, 13.71], [-7.67, -0.89, 15.46], [-6.13, -1.77, 15.47], [-7.65, -2.67, 17.22], [-7.7, -0.91, 18.97], [-6.11, -1.81, 18.93], [-9.2, 0.0, 6.89], [-9.2, 1.77, 8.54], [-7.67, 0.89, 8.54], [-9.2, 0.0, 10.28], [-9.2, 1.77, 11.97], [-7.67, 0.89, 11.97], [-9.2, 0.0, 13.71], [-9.21, 1.77, 15.46], [-7.67, 0.88, 15.48], [-9.2, 0.02, 17.23], [-9.21, 1.78, 18.98], [-7.68, 0.88, 19.02], [-4.6, -2.66, 6.89], [-4.6, -0.88, 8.54], [-3.07, -1.77, 8.54], [-4.6, -2.65, 10.28], [-4.6, -0.89, 11.97], [-3.07, -1.77, 11.97], [-4.6, -2.66, 13.71], [-4.6, -0.88, 15.47], [-3.06, -1.77, 15.48], [-4.58, -2.66, 17.24], [-4.61, -0.95, 18.99], [-3.05, -1.75, 19.04], [-6.13, 0.0, 6.89], [-6.14, 1.77, 8.54], [-4.6, 0.89, 8.54], [-6.14, 0.0, 10.28], [-6.14, 1.77, 11.97], [-4.6, 0.89, 11.97], [-6.14, 0.0, 13.71], [-6.14, 1.77, 15.46], [-4.6, 0.88, 15.48], [-6.13, -0.0, 17.25], [-6.18, 1.74, 19.0], [-4.59, 0.88, 19.01], [-7.67, 2.66, 6.89], [-7.67, 4.43, 8.54], [-6.13, 3.54, 8.54], [-7.67, 2.66, 10.28], [-7.67, 4.43, 11.97], [-6.14, 3.54, 11.97], [-7.67, 2.66, 13.71], [-7.67, 4.43, 15.45], [-6.13, 3.53, 15.45], [-7.67, 2.64, 17.23], [-7.67, 4.41, 18.82], [-6.15, 3.55, 18.91], [-3.07, 0.0, 6.89], [-3.07, 1.77, 8.54], [-1.53, 0.89, 8.54], [-3.07, 0.0, 10.28], [-3.07, 1.77, 11.97], [-1.53, 0.89, 11.97], [-3.07, 0.0, 13.71], [-3.07, 1.77, 15.47], [-1.54, 0.88, 15.48], [-3.07, -0.0, 17.29], [-3.12, 1.79, 19.02], [-1.53, 0.9, 19.04], [-4.6, 2.66, 6.89], [-4.6, 4.43, 8.54], [-3.07, 3.54, 8.54], [-4.6, 2.66, 10.28], [-4.6, 4.43, 11.97], [-3.07, 3.54, 11.97], [-4.6, 2.66, 13.71], [-4.61, 4.43, 15.46], [-3.06, 3.54, 15.47], [-4.61, 2.63, 17.24], [-4.62, 4.39, 18.97], [-3.09, 3.55, 18.92], [-6.13, 5.31, 6.89], [-6.14, 7.09, 8.54], [-4.6, 6.2, 8.54], [-6.14, 5.32, 10.28], [-6.14, 7.08, 11.97], [-4.6, 6.2, 11.97], [-6.14, 5.31, 13.71], [-6.14, 7.09, 15.46], [-4.6, 6.2, 15.47], [-6.13, 5.31, 17.23], [-6.1, 7.03, 18.99], [-4.57, 6.2, 19.01], [-7.67, -7.97, 6.89], [-7.67, -6.2, 8.54], [-9.2, 3.54, 8.54], [-7.67, -7.97, 10.28], [-7.67, -6.2, 11.97], [-9.2, 3.54, 11.97], [0.0, 0.0, 13.71], [-7.67, -6.2, 15.46], [-9.2, 3.54, 15.46], [-0.01, 0.02, 17.24], [-7.67, -6.17, 18.97], [-9.19, 3.56, 18.93], [-1.53, 2.66, 6.89], [-1.53, 4.43, 8.54], [-7.67, -4.43, 8.54], [-1.53, 2.66, 10.28], [-1.53, 4.43, 11.97], [-7.67, -4.43, 11.97], [-1.53, 2.66, 13.71], [-1.54, 4.43, 15.46], [-7.67, -4.43, 15.47], [-1.53, 2.65, 17.25], [-1.53, 4.45, 18.94], [-7.66, -4.4, 18.99], [-3.07, 5.31, 6.89], [-3.07, 7.09, 8.54], [-9.2, -1.77, 8.54], [-3.07, 5.32, 10.28], [-3.07, 7.08, 11.97], [-9.2, -1.77, 11.97], [-3.07, 5.31, 13.71], [-3.07, 7.09, 15.46], [-9.2, -1.77, 15.45], [-3.08, 5.31, 17.22], [-3.04, 7.04, 18.96], [-9.2, -1.77, 18.77], [-4.6, 7.97, 6.89], [-1.53, -0.88, 8.54], [-3.07, 8.86, 8.54], [-4.6, 7.97, 10.28], [-1.53, -0.89, 11.97], [-3.07, 8.86, 11.97], [-4.6, 7.97, 13.71], [-1.54, -0.88, 15.48], [-3.06, 8.85, 15.47], [-4.6, 7.98, 17.25], [-1.51, -0.88, 19.01], [-3.05, 8.91, 18.92], [-6.88, -3.98, 33.64], [-6.49, 3.31, 32.02], [-9.2, 3.98, 32.02], [-7.27, 5.99, 32.02], [-6.89, -3.99, 30.29], [-7.65, 4.43, 29.77], [-7.66, -7.09, 29.2], [-5.74, -5.1, 27.51], [-8.42, -4.43, 27.51], [-8.04, 2.87, 27.51], [-7.67, -7.11, 25.78], [-6.9, -4.0, 25.3], [-7.65, 4.43, 24.72], [-8.03, -2.88, 23.05], [-5.45, -3.53, 23.03], [-7.21, -5.64, 23.09], [-7.66, 4.44, 21.37], [-4.85, 2.54, 20.67], [-8.42, 1.33, 33.64], [-4.96, -2.0, 32.02], [-7.67, -1.33, 32.02], [-5.73, 0.68, 32.02], [-8.42, 1.33, 30.29], [-6.12, -0.89, 29.77], [-9.19, -1.78, 29.2], [-7.27, 0.22, 27.51], [-9.96, 0.88, 27.51], [-6.5, -2.44, 27.51], [-9.19, -1.77, 25.78], [-8.4, 1.32, 25.29], [-6.13, -0.89, 24.62], [-9.53, 2.35, 23.03], [-6.83, 1.89, 23.09], [-8.8, -0.22, 23.04], [-6.25, -0.33, 21.25], [-4.36, -2.83, 20.67], [-3.05, 0.0, 33.64], [-2.66, 7.3, 32.02], [-5.37, 7.97, 32.02], [-3.43, 9.98, 32.02], [-3.05, -0.0, 30.29], [-3.82, 8.41, 29.77], [-3.82, -3.1, 29.2], [-1.9, -1.11, 27.51], [-4.59, -0.45, 27.51], [-4.2, 6.86, 27.51], [-3.83, -3.08, 25.78], [-3.06, -0.0, 25.26], [-3.81, 8.41, 24.62], [-4.1, 1.19, 22.97], [-1.5, 0.31, 22.97], [-3.56, -1.5, 22.97], [-4.24, 8.02, 21.25], [-9.18, -1.78, 20.82], [-4.58, 5.32, 33.64], [-1.13, 1.99, 32.02], [-3.83, 2.65, 32.02], [-1.9, 4.66, 32.02], [-4.59, 5.31, 30.29], [-2.29, 3.1, 29.77], [-5.36, 2.21, 29.2], [-3.44, 4.2, 27.51], [-6.12, 4.87, 27.51], [-2.67, 1.55, 27.51], [-5.33, 2.21, 25.77], [-4.59, 5.33, 25.29], [-2.29, 3.1, 24.62], [-5.85, 6.42, 23.09], [-3.06, 5.76, 23.04], [-4.91, 3.84, 23.02], [-1.74, 2.93, 21.24], [-7.61, -7.69, 20.66]], "largest_force_eV_per_A": 0.079}, "notes_on_the_results": {"warnings": ["Alone, the slab of MgB₂ has rearranged, moving an atom of B by 2.0 Å. Its bare levels are that slab's, and the work is measured against it."]}, "run_times": ["structure search with the learned potential PET-MAD and D3 (228 atoms): 285 s on 16 vCPUs (Intel Xeon).", "r²SCAN+rVV10 relaxation of a slab in our DFT code, 6 runs (72 to 228 atoms): 415 to 4,696 s each on 16 vCPUs (Intel Xeon).", "r²SCAN+rVV10 single point of a slab in our DFT code, 2 runs (228 atoms): 870 to 1,123 s each on 60 vCPUs (Intel Xeon).", "r²SCAN+rVV10 relaxation of a slab in our DFT code, 3 runs (156 to 228 atoms): 170 to 1,672 s each on 16 vCPUs (Intel Xeon).", "r²SCAN+rVV10 single point of a slab in our DFT code, 3 runs (156 to 228 atoms): 242 to 848 s each on 16 vCPUs (Intel Xeon).", "r²SCAN+rVV10 single point of a slab in our DFT code, 2 runs (72 atoms): 579 to 987 s each on 16 vCPUs (Intel Xeon).", "a step, with no result as it stopped with an error, 4 runs: 603 to 1,022 s each on 16 vCPUs (Intel Xeon)."]}